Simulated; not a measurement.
{"formula": "LaRuGe", "space_group": "I4/mmm", "property": "relaxed structure and formation energy", "method": {"name": "r²SCAN", "program": "dft", "known_error": "On alloys and other crystals with few anions or none in our tests, it missed measured formation enthalpies by 0.05 eV per atom and volumes by 1.5% on average. Its competing phases and elements may have used any of our builds. Put on one zero, their energies agreed within 0.13 meV per atom in nine of ten, but about one magnetic run in fifty ended in another state."}, "notes": ["A learned potential took the relaxation's first steps, and DFT finished it. No distortion of lower symmetry was looked for, except any that an order of spins or orbitals brings, so the crystal may be unstable against one.", "The hull is built from a list of measured and predicted phases of these elements, in the same method. Most of those were relaxed by a learned potential and then loosely by DFT, which in a few left the potential's cell as it was.", "In our tests the cohesive energies of 22 transition metals missed by 0.4 eV per atom on average, and a compound carries its elements' errors in proportion.", "The states at the Fermi level are averaged over about 0.1 eV.", "The formation energy is relative to double hcp La, hcp Ru and diamond Ge."], "structure": {"cell": {"a": 4.334, "c": 14.327}, "sites": [["La", "4e", 0, 0, 0.1446], ["Ru", "4c", 0, 0.5, 0], ["Ge", "4e", 0, 0, 0.3998]], "relaxed_in": "r²SCAN", "before_relaxation": {"source": "a calculated one from the Alexandria database", "space_group": "I4/mmm", "cell": {"a": 4.351, "c": 14.326}, "sites": [["La", "4e", 0, 0, 0.1455], ["Ru", "4c", 0, 0.5, 0], ["Ge", "4e", 0, 0, 0.3987]]}}, "values": {"formation_energy_eV_per_atom": -0.754, "energy_above_hull_meV_per_atom": 0, "cohesive_energy_eV_per_atom": 5.46, "band_gap_eV": 0.0, "states_at_fermi_level_per_eV_per_atom": 0.3, "unenhanced_sommerfeld_coefficient_mJ_per_K2_per_mol_of_atoms": 0.7, "density_g_per_cm3": 7.71, "volume_Å3_per_atom": 22.43, "magnetic_order": "none", "dimensions_of_bonding": 3, "is_polar": false, "nearest_neighbours_Å": {"Ru–Ge": 2.6, "La–Ru": 3.0}, "neighbours": {"La": "4 Ru at 3.00 Å and 5 Ge (4 at 3.13 and 1 at 3.66 Å)", "Ru": "4 Ge at 2.60 Å, 4 La at 3.00 Å and 4 Ru at 3.06 Å", "Ge": "4 Ru at 2.60 Å, 1 Ge at 2.87 Å and 5 La (4 at 3.13 and 1 at 3.66 Å)"}, "lowest_mixture_of_other_formulas": [{"formula": "La3Ru2Ge2", "space_group": "Pbcm", "share_of_atoms": 0.583, "formation_energy_eV_per_atom": -0.709, "structure_is_by_analogy": true}, {"formula": "LaRu2Ge2", "space_group": "I4/mmm", "share_of_atoms": 0.417, "formation_energy_eV_per_atom": -0.738, "structure_is_from": "the Materials Project"}], "energy_above_that_mixture_meV_per_atom": -33}, "notes_on_the_results": {"notes": ["The strongest bonds, judged by their lengths, form a three-dimensional network, which would be layers without the La–Ge bonds of 3.66 Å or more.", "Another structure of this formula, one from the Materials Project in space group P4/nmm, lies 11 meV per atom above the crystal.", "No lower state came from starting with parallel spins.", "It has no gap, as the valence and conduction bands overlap, by at least 0.29 eV."]}, "run_times": {"relaxation_and_ground_state": ["The learned potential PET-MAD, first guess at the structure, which DFT may not use (6 atoms): 12 s on 4 vCPUs (AMD EPYC).", "r²SCAN single point, 5 runs (6 atoms): from 7 s (243 k-points, light settings) to 16 s (800 k-points) on 4 vCPUs (AMD EPYC), summing to 56 s.", "r²SCAN relaxation (6 atoms, 288 k-points, 6 steps): 18 s on 4 vCPUs (AMD EPYC).", "r²SCAN single point with band energies, 3 runs (6 atoms, 400 k-points): from 10 s (bands at 35 k-points) to 20 s (bands at 172 k-points) on 4 vCPUs (AMD EPYC), summing to 42 s.", "r²SCAN single point with band energies (6 atoms, 400 k-points, bands at 546 k-points): 11 s on 16 vCPUs (AMD EPYC).", "Together these used 11 vCPU-minutes."]}}